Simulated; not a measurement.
{"material": "amorphous Al₀.₇Zr₀.₃O₁.₂N₀.₃ on Ge", "family": "amorphous insulators on silicon, germanium and other cubic channels", "design": {"channel": "Ge", "host": "Al", "guest": "Zr", "share": 0.3, "nitrogen": 0.2}, "what": "one cell of amorphous Al₀.₇Zr₀.₃O₁.₂N₀.₃", "formula": "Al32Zr14N14O55", "method": "Quenched from the melt with the learned potential PET-MAD, which also gave the vibrations, and relaxed with its cell in r²SCAN (our DFT code). The gap with vibrations is from one snapshot, so its difference from the gap at rest is noisy. A gap is at Γ. It passes over one filled level for every 20 anions, and up to as many empty ones that are spread over fewer than ten atoms. The optical permittivity is from r²SCAN in VASP.", "check_against_measurements": {"summary": "This method failed its check, against internal photoemission from one group on 12 channels and photoemission from seven groups on silicon. Between channels, a change in the insulator's conduction edge over the channel's valence edge was 0.68 eV off (root mean square), where 0.5 was allowed and predicting no change gives 0.70. A change of insulator was 0.69 eV off for electrons, against 0.64, and 0.87 for holes, against 0.92. Without silica, both were about twice as far off as predicting no change. Against internal photoemission, the conduction edges of insulators other than silica lay 0.5 eV too low on silicon, on average, and 0.5 eV too high on germanium. Barriers for holes were 0.7 eV too high on average, and Al₂O₃'s and HfO₂'s on silicon 0.9 to 2.3 eV too high. Nine of the alloy channels weren't compared, SiGe among them. The channel's gap, which the barrier for electrons subtracts, is unchecked, as are the density, the permittivity and the bonds.", "properties": {}}, "caveats": ["By our own rule, a cell is partly crystallised if its cations' strongest Bragg peak is over half a perfect crystal's. Glassy ones have 0.15 to 0.4 of it, and some lie between.", "The hybrid's gaps of these glasses can miss those of real films by about 2 eV either way. Silica's is 9.9 eV against a measured 8.9 (Afanas'ev and Stesmans, 2000)."], "quench_ps": 13.8, "partly_crystallised": false, "density_g_cm3": 3.858, "optical_permittivity_zz": 3.721, "gap_ev": {"r2scan": 3.664, "hse06": 4.612, "dielectric_dependent_pbe0": 5.528, "dielectric_dependent_pbe0_with_vibrations": 5.206}, "cations": {"Al": {"anions_around": 4.531, "median_bond_angstrom": 1.846}, "Zr": {"anions_around": 6.286, "median_bond_angstrom": 2.154}}, "largest_force_left_ev_angstrom": 0.037, "structure_from_learned_potential": {"lattice_angstrom": [[11.169, 0.0, 0.0], [0.0, 11.169, 0.0], [0.0, 0.0, 11.169]], "sites_fractional": [["N", 0.914, 0.0417, 0.7052], ["Zr", 0.0617, 0.8488, 0.2479], ["Zr", 0.9845, 0.0254, 0.5203], ["O", 0.901, 0.8487, 0.4815], ["O", 0.2461, 0.4297, 0.6919], ["N", 0.5451, 0.1292, 0.6862], ["O", 0.1553, 0.0171, 0.6057], ["Al", 0.9602, 0.4578, 0.1589], ["O", 0.3276, 0.8061, 0.484], ["O", 0.0307, 0.1895, 0.4236], ["N", 0.0098, 0.4806, 0.3234], ["O", 0.3009, 0.0726, 0.3841], ["O", 0.6577, 0.6397, 0.9081], ["O", 0.2825, 0.7193, 0.1766], ["O", 0.0414, 0.3471, 0.085], ["Al", 0.6774, 0.542, 0.792], ["Zr", 0.7295, 0.89, 0.4297], ["O", 0.9219, 0.0002, 0.963], ["O", 0.5971, 0.1836, 0.4234], ["Zr", 0.116, 0.9584, 0.9788], ["Al", 0.2055, 0.1278, 0.7108], ["Al", 0.4621, 0.5175, 0.6954], ["Al", 0.3478, 0.1695, 0.9402], ["Zr", 0.4005, 0.7399, 0.3263], ["Al", 0.2536, 0.9523, 0.496], ["O", 0.6426, 0.909, 0.5893], ["Al", 0.4469, 0.3892, 0.9386], ["Al", 0.7188, 0.4077, 0.2853], ["Al", 0.8411, 0.6578, 0.1078], ["O", 0.9417, 0.9723, 0.2222], ["N", 0.5774, 0.7399, 0.4315], ["O", 0.2548, 0.8548, 0.9231], ["O", 0.2125, 0.5358, 0.0319], ["O", 0.9084, 0.7626, 0.7143], ["N", 0.2802, 0.3214, 0.9438], ["Al", 0.9403, 0.4363, 0.9028], ["O", 0.334, 0.0907, 0.8022], ["O", 0.1181, 0.9107, 0.4125], ["O", 0.1501, 0.6458, 0.8474], ["Zr", 0.2061, 0.2354, 0.3679], ["O", 0.083, 0.2297, 0.69], ["Al", 0.1691, 0.495, 0.3621], ["N", 0.4214, 0.9043, 0.2475], ["O", 0.3238, 0.0478, 0.0364], ["Al", 0.74, 0.2187, 0.4723], ["N", 0.7974, 0.0618, 0.4893], ["N", 0.8046, 0.522, 0.2078], ["O", 0.0676, 0.4379, 0.8128], ["Al", 0.8445, 0.3518, 0.7032], ["Al", 0.5587, 0.9839, 0.1885], ["Al", 0.5754, 0.2064, 0.107], ["Al", 0.6497, 0.5971, 0.4892], ["O", 0.689, 0.9294, 0.2625], ["O", 0.1197, 0.1001, 0.8645], ["O", 0.2276, 0.2006, 0.191], ["Al", 0.3562, 0.591, 0.0996], ["O", 0.8218, 0.4824, 0.7922], ["Al", 0.5795, 0.2902, 0.6992], ["Al", 0.919, 0.714, 0.5665], ["O", 0.3825, 0.5259, 0.8412], ["O", 0.3701, 0.6375, 0.6356], ["Zr", 0.3307, 0.7229, 0.8219], ["Zr", 0.8116, 0.9651, 0.1017], ["N", 0.6091, 0.3328, 0.1975], ["O", 0.4194, 0.701, 0.9917], ["Al", 0.3184, 0.0623, 0.2049], ["Al", 0.8876, 0.5912, 0.3337], ["O", 0.2474, 0.4124, 0.2477], ["O", 0.8172, 0.6246, 0.476], ["O", 0.8204, 0.3225, 0.3827], ["O", 0.4739, 0.1219, 0.1992], ["O", 0.453, 0.5909, 0.2414], ["Zr", 0.4512, 0.1428, 0.5014], ["O", 0.4969, 0.2332, 0.9699], ["Al", 0.0751, 0.7437, 0.7415], ["O", 0.069, 0.6633, 0.5855], ["Zr", 0.4962, 0.7875, 0.5917], ["O", 0.7754, 0.793, 0.0523], ["O", 0.575, 0.4074, 0.8172], ["Zr", 0.618, 0.8085, 0.9106], ["O", 0.8976, 0.2817, 0.8425], ["O", 0.9201, 0.7205, 0.2491], ["O", 0.2188, 0.7905, 0.685], ["Zr", 0.3615, 0.8572, 0.0744], ["N", 0.9489, 0.5612, 0.0197], ["Al", 0.897, 0.9091, 0.8101], ["O", 0.6164, 0.4759, 0.3921], ["N", 0.1623, 0.3827, 0.4847], ["Al", 0.224, 0.4563, 0.8557], ["O", 0.4015, 0.9764, 0.58], ["Al", 0.2013, 0.3453, 0.0973], ["O", 0.0653, 0.7825, 0.0695], ["O", 0.735, 0.9203, 0.8227], ["O", 0.0438, 0.8604, 0.8441], ["O", 0.3817, 0.3057, 0.4131], ["O", 0.2978, 0.2014, 0.5947], ["Al", 0.9762, 0.3502, 0.4365], ["Al", 0.9879, 0.1582, 0.8002], ["Al", 0.4456, 0.0067, 0.7336], ["Al", 0.2309, 0.6899, 0.5547], ["O", 0.4651, 0.3773, 0.6192], ["Al", 0.0956, 0.3855, 0.6555], ["O", 0.5445, 0.9043, 0.0455], ["N", 0.605, 0.5993, 0.6519], ["Zr", 0.7256, 0.0558, 0.6683], ["O", 0.4334, 0.4518, 0.081], ["O", 0.6816, 0.0889, 0.0994], ["O", 0.1898, 0.9508, 0.165], ["Zr", 0.4683, 0.4128, 0.2708], ["Al", 0.0932, 0.6422, 0.9993], ["O", 0.2466, 0.6208, 0.4093], ["N", 0.7299, 0.2653, 0.6341], ["Al", 0.3129, 0.3562, 0.5659], ["N", 0.4781, 0.8463, 0.7813], ["O", 0.9473, 0.3952, 0.5902]]}, "structure_after_r2scan": {"lattice_angstrom": [[11.305, 0.113, 0.019], [0.113, 11.112, 0.209], [0.019, 0.209, 11.025]], "sites_fractional": [["N", 0.9175, 0.0375, 0.702], ["Zr", 0.0575, 0.8517, 0.2541], ["Zr", 0.9882, 0.0261, 0.5183], ["O", 0.9084, 0.8489, 0.477], ["O", 0.2415, 0.4386, 0.6833], ["N", 0.5472, 0.1268, 0.6848], ["O", 0.1589, 0.0199, 0.6043], ["Al", 0.9597, 0.464, 0.1578], ["O", 0.3281, 0.8074, 0.4848], ["O", 0.0315, 0.1913, 0.421], ["N", 0.0086, 0.4863, 0.3216], ["O", 0.3028, 0.0753, 0.3828], ["O", 0.6582, 0.6358, 0.9116], ["O", 0.2851, 0.7235, 0.1809], ["O", 0.0346, 0.3541, 0.0726], ["Al", 0.6792, 0.5388, 0.7956], ["Zr", 0.7378, 0.8951, 0.4271], ["O", 0.922, 0.9987, 0.9579], ["O", 0.5968, 0.1995, 0.4277], ["Zr", 0.1104, 0.9482, 0.9807], ["Al", 0.2068, 0.1263, 0.7105], ["Al", 0.4682, 0.5162, 0.6975], ["Al", 0.345, 0.1731, 0.9399], ["Zr", 0.4002, 0.7395, 0.3292], ["Al", 0.2561, 0.9545, 0.4956], ["O", 0.647, 0.9071, 0.5849], ["Al", 0.437, 0.3922, 0.9402], ["Al", 0.7231, 0.4112, 0.2805], ["Al", 0.8424, 0.6631, 0.1018], ["O", 0.9361, 0.9769, 0.2229], ["N", 0.5744, 0.7386, 0.4286], ["O", 0.2528, 0.855, 0.921], ["O", 0.2074, 0.5351, 0.0555], ["O", 0.9098, 0.7585, 0.7128], ["N", 0.2755, 0.3267, 0.9404], ["Al", 0.9486, 0.4259, 0.9125], ["O", 0.3363, 0.093, 0.8033], ["O", 0.1213, 0.9129, 0.4143], ["O", 0.1592, 0.6334, 0.8527], ["Zr", 0.205, 0.2391, 0.3644], ["O", 0.0851, 0.2296, 0.6914], ["Al", 0.1654, 0.4984, 0.3641], ["N", 0.4181, 0.9069, 0.2455], ["O", 0.3334, 0.048, 0.0392], ["Al", 0.7407, 0.2239, 0.473], ["N", 0.7989, 0.0634, 0.4849], ["N", 0.8057, 0.5286, 0.2045], ["O", 0.0647, 0.4385, 0.808], ["Al", 0.845, 0.3482, 0.7094], ["Al", 0.5549, 0.9824, 0.1837], ["Al", 0.5761, 0.2104, 0.1041], ["Al", 0.6512, 0.5963, 0.4875], ["O", 0.6862, 0.9317, 0.2594], ["O", 0.1226, 0.0889, 0.8616], ["O", 0.2287, 0.2036, 0.1859], ["Al", 0.3511, 0.5895, 0.1094], ["O", 0.8204, 0.4741, 0.8014], ["Al", 0.5798, 0.2888, 0.699], ["Al", 0.9219, 0.7108, 0.565], ["O", 0.3804, 0.5243, 0.8411], ["O", 0.3758, 0.6419, 0.6392], ["Zr", 0.3339, 0.7225, 0.8224], ["Zr", 0.8096, 0.9696, 0.0992], ["N", 0.6186, 0.3354, 0.191], ["O", 0.4143, 0.6954, 0.9946], ["Al", 0.3205, 0.0637, 0.2054], ["Al", 0.8839, 0.5954, 0.3317], ["O", 0.2352, 0.4078, 0.2526], ["O", 0.8165, 0.6281, 0.476], ["O", 0.8241, 0.3256, 0.3815], ["O", 0.4773, 0.126, 0.2022], ["O", 0.4472, 0.5842, 0.2489], ["Zr", 0.4523, 0.1456, 0.5017], ["O", 0.4913, 0.2372, 0.9682], ["Al", 0.0737, 0.7324, 0.7442], ["O", 0.0706, 0.6574, 0.5875], ["Zr", 0.5017, 0.7881, 0.5895], ["O", 0.7746, 0.7992, 0.0463], ["O", 0.5715, 0.4093, 0.8138], ["Zr", 0.6214, 0.8058, 0.9113], ["O", 0.904, 0.2732, 0.848], ["O", 0.9132, 0.7283, 0.2471], ["O", 0.2126, 0.7867, 0.6865], ["Zr", 0.3619, 0.8581, 0.072], ["N", 0.9493, 0.5676, 0.0152], ["Al", 0.8983, 0.9009, 0.8093], ["O", 0.6214, 0.4751, 0.3906], ["N", 0.1569, 0.3801, 0.4849], ["Al", 0.2192, 0.4616, 0.8435], ["O", 0.403, 0.9764, 0.5803], ["Al", 0.1989, 0.3559, 0.0942], ["O", 0.0704, 0.7772, 0.0813], ["O", 0.7377, 0.9172, 0.8188], ["O", 0.0369, 0.8388, 0.8557], ["O", 0.3796, 0.3084, 0.4122], ["O", 0.3007, 0.2031, 0.5957], ["Al", 0.9771, 0.3525, 0.4369], ["Al", 0.9898, 0.1499, 0.7997], ["Al", 0.4464, 0.0065, 0.7353], ["Al", 0.2329, 0.6888, 0.558], ["O", 0.4618, 0.3786, 0.6188], ["Al", 0.0925, 0.3865, 0.6524], ["O", 0.5433, 0.8986, 0.0448], ["N", 0.6079, 0.5996, 0.6518], ["Zr", 0.727, 0.0528, 0.6676], ["O", 0.4253, 0.4463, 0.0873], ["O", 0.6767, 0.0892, 0.0853], ["O", 0.182, 0.9541, 0.1619], ["Zr", 0.4774, 0.4061, 0.2725], ["Al", 0.0938, 0.6413, 0.0047], ["O", 0.2464, 0.6191, 0.4139], ["N", 0.7316, 0.2637, 0.6384], ["Al", 0.3105, 0.3594, 0.5639], ["N", 0.4789, 0.8443, 0.7834], ["O", 0.9436, 0.3945, 0.5906]]}, "run_times": ["r²SCAN and HSE06 on the channel's crystal in our DFT code (8 atoms): 44 s on 16 vCPUs (Intel Xeon).", "melt, quench and vibrations of the glass with PET-MAD, 6 runs (115 atoms): 2,243 to 3,361 s each on 4 vCPUs (AMD EPYC).", "r²SCAN relaxation of the glass in our DFT code, 6 runs (115 atoms): 124 to 427 s each on 16 vCPUs (AMD EPYC).", "levels of the glass in our DFT code, once with HSE06 and twice with dielectric-dependent PBE0, 6 runs (115 atoms): 169 to 324 s each on 16 vCPUs (AMD EPYC, Intel Xeon).", "melt and quench of the insulator on the channel with PET-MAD, 10 runs (245 atoms): 569 to 1,751 s each on 16 vCPUs (AMD EPYC, Intel Xeon).", "r²SCAN relaxation of the stack in our DFT code, 10 runs (245 atoms): 228 to 1,145 s each on 16 vCPUs (AMD EPYC, Intel Xeon)."]}